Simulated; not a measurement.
{"formula": "Ni6ZnGe", "space_group": "P-6m2", "property": "magnetocrystalline anisotropy and orbital moments", "method": {"name": "r²SCAN with spin–orbit coupling, in the projected form, by second variation, summed by tetrahedra, without the spins' canting", "program": "dft", "known_error": "On 20 ferromagnetic metals in our tests, given their measured structures and orders, it had the measured easy direction for 16 and the anisotropy constant within a factor of two for 10, but another order can reverse its sign. r²SCAN has no unique form for spins that can tilt. On 60 random magnets with small cells, in the DFT code but with smearing, older PAW data and coarser k-meshes, the spin–orbit part in its multicollinear form, which we trust less, differed from the projected form's by a median of 21%, and had the other sign for 6."}, "notes": ["The anisotropy is for 0 K, and includes the dipolar energy. We haven't tested the orbital moments against measurements."], "caution": "The crystal's structure or ground state is in some doubt; see the notes after the results.", "values": {"anisotropy_constant_MJ_per_m3": 0.3, "anisotropy_energy_meV_per_magnetic_atom": 0.027, "easy_axis": "[210]", "hard_axis": "c", "direction_is_clear_of_the_k_point_error": true, "orbital_moments_μB": {"spins along [210]": {"Ni1": 0.027, "Ni2": 0.026}, "spins along b": {"Ni1": 0.027, "Ni2": 0.025}}}, "structure": {"cell": {"a": 5.026, "c": 4.034}, "sites": [["Ni", "3j", 0.5023, 0.4977, 0], ["Ni", "3k", 0.8315, 0.1685, 0.5], ["Zn", "1a", 0, 0, 0], ["Ge", "1d", "1/3", "2/3", 0.5]], "relaxed_in": "r²SCAN", "starting_structure": "a calculated one from the Alexandria database"}, "ground_state": {"method": "r²SCAN", "program": "dft", "energy_above_hull_meV_per_atom": 22, "magnetic_order": "antiferromagnetic", "kind_of_order_is_decided_in_this_method": false}, "notes_on_the_results": {"notes": ["In the calculated order, spins are parallel out to 2.48 Å, and opposed in 2/3 of the Ni2–Ni2 pairs at 2.54 Å and in 2/3 of the Ni1–Ni1 pairs at 2.55 Å. An element's sites are numbered as they come in the structure. The real crystal's pattern can be another.", "Spin–orbit coupling is added to the collinear state by second variation. In r²SCAN the spin moments within atomic spheres are Ni1 ±0.42 and ±0.38; Ni2 ±0.42 and ±0.34 μB.", "The easiest direction is [210]. Spins along b cost 0.0273 meV per magnetic atom more, and along c, the hardest, 0.0610. The barrier between the first two is K = 0.297 MJ/m³, to within about 0.033 from the k-points and how they are summed. The order has less symmetry than the crystal, and this is for the domain whose spins are reversed by the shortest step along [110] and kept by that along b.", "In meV per magnetic atom, the energy along b less that along [210] is made of +0.0316 from spin–orbit coupling in second variation with smearing, −0.0017 from removing the smearing and −0.0027 from the dipolar fields between the atoms (without a sample's shape). Half the change in each element's spin–orbit energy is Ni +0.0305, Zn +0.0007, Ge +0.0007. That splits what two elements cause together equally between them, and would add up to the first part if second order were exact.", "Orbital moments are means over a site's atoms, projected on orthogonalised (Löwdin) atomic orbitals, in second variation, and positive where parallel to the atom's spin.", "The dipolar part is summed over the spin density of the run without spin–orbit coupling. It leaves out each atom's field on itself, taking an atom to be all the points that lie nearest to it. With touching spheres as the atoms, it would be −0.0026 meV per magnetic atom, in place of −0.0027.", "In its projected form, r²SCAN sees the spin density only along the direction that is being tested, so a tilt of the spins away from that direction has no exchange field. Symmetry lets the spins cant when they lie along some of these directions. The projected form leaves out the energy of that canting, which can exceed the whole anisotropy, and reverse its sign.", "The finest k-mesh has 2,048 points. The directions' energies are summed on it by tetrahedra, which have no smearing but converge more slowly with the k-mesh. The density, the spin and orbital moments and the elements' shares have a Gaussian smearing of 0.1 eV. The PAW data and the cutoff, of 528 eV, are the defaults of the DFT code.", "The remaining notes are on the crystal's structure and ground state.", "The magnetic order is undecided, since the lowest states are too close to rank with confidence. DFT often gives a metal weak moments that the real one lacks, so this one's may not be real.", "In its magnetic order, a distortion strains the crystal by up to 0.3%, which is averaged out in the structure that is given."]}, "run_times": {"this_property": ["r²SCAN single point (16 atoms, 256 k-points, spin-polarised): 34 s on 8 vCPUs (AMD EPYC).", "NumPy and SciPy, dipolar sum over the spin density: 4 s on 8 vCPUs (AMD EPYC).", "r²SCAN single point with force-theorem magnetic anisotropy, continued from the converged state (16 atoms, 256 k-points, 2,048-point k-mesh for the non-self-consistent bands, spin-polarised): 6.4 min on 8 vCPUs (AMD EPYC).", "Together these used 56 vCPU-minutes."]}}